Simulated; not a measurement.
{"formula": "GaZr2Te4", "space_group": "P2/m", "property": "relaxed structure and formation energy", "method": {"name": "r²SCAN+rVV10", "program": "dft"}, "notes": ["A learned potential took the relaxation's first steps, and DFT finished it. No distortion of lower symmetry was looked for, except any that an order of spins or orbitals brings, so the crystal may be unstable against one.", "The values with spin–orbit coupling rest on a further run, with no atom moved. All the others leave it out.", "The hull is built from a list of measured and predicted phases of these elements, in the same method. Most of those were relaxed by a learned potential and then loosely by DFT, which in a few left the potential's cell as it was.", "In our tests the cohesive energies of 22 transition metals missed by 0.4 eV per atom on average, and a compound carries its elements' errors in proportion.", "The states at the Fermi level are averaged over about 0.1 eV.", "A label such as Zr1 counts that element's sites, in the structure's order.", "Our list of phases has no other structure of this formula, so none was compared."], "values": {"formation_energy_eV_per_atom": -0.814, "energy_above_hull_meV_per_atom": 111, "cohesive_energy_eV_per_atom": 4.39, "band_gap_eV": 0.0, "states_at_fermi_level_per_eV_per_atom": 0.4, "unenhanced_sommerfeld_coefficient_mJ_per_K2_per_mol_of_atoms": 0.94, "density_g_per_cm3": 5.88, "volume_Å3_per_atom": 30.79, "magnetic_order": "none", "formation_energy_with_spin_orbit_eV_per_atom": -0.807, "band_gap_with_spin_orbit_eV": 0.0, "states_at_fermi_level_with_spin_orbit_per_eV_per_atom": 0.42, "dimensions_of_bonding": 3, "is_polar": false, "nearest_neighbours_Å": {"Zr–Te": 2.91, "Ga–Te": 3.11}, "neighbours": {"Ga": "6 Te (2 at 3.11 and 4 at 3.15 Å) [GaTe₆ octahedron, angles 79 to 101°]", "Zr1": "6 Te (2 at 2.92 and 4 at 2.93 Å) [ZrTe₆ octahedron, angles 86 to 94°]", "Zr2": "6 Te (4 at 2.91 and 2 at 2.92 Å) [ZrTe₆ octahedron, angles 86 to 94°]", "Te1": "3 Zr (2 at 2.91 and 1 at 2.92 Å) and 1 Ga at 3.11 Å", "Te2": "3 Zr (1 at 2.92 and 2 at 2.93 Å) and 2 Ga at 3.15 Å"}, "shortest_distances_of_other_pairs_Å": {"Ga–Zr": 3.92, "Zr–Zr": 3.98, "Ga–Ga": 3.99}, "lowest_mixture_of_other_formulas": [{"formula": "ZrTe2", "space_group": "P-3m1", "share_of_atoms": 0.771, "formation_energy_eV_per_atom": -1.057, "structure_is_from": "the Materials Project"}, {"formula": "GaTe", "space_group": "C2/m", "share_of_atoms": 0.114, "formation_energy_eV_per_atom": -0.416, "structure_is_from": "the Materials Project"}, {"formula": "ZrGa3", "space_group": "I4/mmm", "share_of_atoms": 0.114, "formation_energy_eV_per_atom": -0.544, "structure_is_from": "the Materials Project"}], "energy_above_that_mixture_meV_per_atom": 111}, "structure": {"cell": {"a": 6.889, "b": 3.986, "c": 7.849, "beta": 90.59}, "sites": [["Ga", "1a", 0, 0, 0], ["Zr", "1c", 0, 0, 0.5], ["Zr", "1h", 0.5, 0.5, 0.5], ["Te", "2m", 0.3324, 0, 0.2718], ["Te", "2n", 0.1703, 0.5, 0.73]], "relaxed_in": "r²SCAN+rVV10", "before_relaxation": {"source": "a calculated one from the Alexandria database", "space_group": "P2/m", "cell": {"a": 6.883, "b": 3.982, "c": 8.128, "beta": 90.86}, "sites": [["Ga", "1a", 0, 0, 0], ["Zr", "1c", 0, 0, 0.5], ["Zr", "1h", 0.5, 0.5, 0.5], ["Te", "2m", 0.3308, 0, 0.2771], ["Te", "2n", 0.1708, 0.5, 0.7256]]}}, "notes_on_the_results": {"notes": ["Through its 6 Te, Ga shares faces with 2 Zr, edges with 2 Ga, and corners with 12 Zr. Through its 6 Te, Zr1 shares faces with 2 Ga, edges with 6 Zr, and corners with 4 Ga. Through its 6 Te, Zr2 shares edges with 6 Zr, and corners with 8 Ga.", "The formation energy is relative to α-Ga, ω-Zr (lower in r²SCAN+rVV10 than its usual form) and trigonal Te.", "No lower state came from starting with parallel or opposed spins. The first, coarse run had moments, which died in the relaxation."], "on_the_method": {"known_error": "On compounds with a large volume per atom in our tests, it missed measured formation enthalpies by 0.06 eV per atom and volumes by 1.7% on average. Its competing phases and elements may have used any of our builds. Put on one zero, their energies agreed within 0.13 meV per atom in nine of ten, but about one magnetic run in fifty ended in another state."}}, "run_times": {"relaxation_and_ground_state": ["The learned potential PET-MAD, first guess at the structure, which DFT may not use (7 atoms): 15 s on 4 vCPUs (Intel Xeon).", "r²SCAN+rVV10 single point, 4 runs (7 atoms): from 8 s (168 k-points, light settings) to 13 s (180 k-points, light settings) on 4 vCPUs (AMD EPYC), summing to 46 s.", "r²SCAN+rVV10 single point, 8 runs (spin-polarised, light settings): from 5 s (7 atoms, 168 k-points) to 36 s (14 atoms, 84 k-points) on 16 vCPUs, summing to 96 s.", "r²SCAN+rVV10 relaxation, 3 runs (7 atoms): from 18 s (420 k-points, 4 steps) to 25 s (168 k-points, spin-polarised, 7 steps) on 16 vCPUs, summing to 67 s.", "r²SCAN+rVV10 single point with band energies (7 atoms, 210 k-points, bands at 294 k-points): 12 s on 16 vCPUs (AMD EPYC).", "r²SCAN+rVV10 single point with density of states (7 atoms, 96 k-points, 768-point k-mesh for the density of states): 7 s on 16 vCPUs (AMD EPYC).", "r²SCAN+rVV10+SOC single point with density of states (7 atoms, 96 k-points, 768-point k-mesh for the density of states): 30 s on 16 vCPUs (AMD EPYC).", "Together these used 61 vCPU-minutes."]}}